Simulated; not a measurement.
{"formula": "TlCaCo2Cl8", "space_group": "P-1", "property": "refractive index and optical absorption", "method": {"name": "r²SCAN+U+rVV10 by independent particles, moved to HSE06's gap, without excitons, local fields, phonons or spin–orbit coupling", "program": "dft", "known_error": "Our tests don't cover a spectrum that fails its checks."}, "notes": ["HSE06 can hold up moments and open a false gap in a compound that is really a metal, as many with one d electron or a mixed valence are.", "The remaining notes are on the crystal's structure and ground state.", "In our tests on five chlorides and bromides, the gap in r²SCAN with a U was up to 1.5 eV too narrow.", "r²SCAN+U+rVV10 can choose the wrong magnetic order, or give one to a crystal that really has none."], "caution": "Some of these results are doubtful; see the notes after them.", "structure": {"cell": {"a": 6.291, "b": 6.373, "c": 9.525, "alpha": 71.59, "beta": 72.47, "gamma": 60.49}, "sites": [["Tl", "1a", 0, 0, 0], ["Ca", "1h", 0.5, 0.5, 0.5], ["Co", "2i", 0.2515, 0.2471, 0.2431], ["Cl", "2i", 0.1031, 0.7901, 0.6809], ["Cl", "2i", 0.2013, 0.5749, 0.3142], ["Cl", "2i", 0.3474, 0.303, 0.9965], ["Cl", "2i", 0.4321, 0.0998, 0.672]], "relaxed_in": "r²SCAN+U+rVV10 (U = 2.3 eV on Co)", "starting_structure": "a calculated one from the Alexandria database"}, "values": {"refractive_index_at_589_nm": null, "onset_of_direct_absorption_at_1_per_μm_eV": null}, "ground_state": {"method": "r²SCAN+U+rVV10", "program": "dft", "energy_above_hull_meV_per_atom": 129, "magnetic_order": "antiferromagnetic", "kind_of_order_is_decided_in_this_method": false}, "notes_on_the_results": {"notes": ["The unshifted direct gap is under 0.15 eV. The dipoles grow as one over that gap, and a shift doesn't shrink them, so the absorption near the edge can be far too high. So none of the figures in these notes is given as a value.", "Optical spectrum by independent particles, in the DFT code with r²SCAN+U+rVV10, without excitons, local fields, phonons or spin–orbit coupling. Every transition is moved up by 0.18 eV, which makes the least direct gap 0.32 eV, as in HSE06. That is also its band gap, to within 0.02 eV.", "The transition across r²SCAN+U+rVV10's least direct gap is weak: its Kane energy 2|p|²/m is 0.04 eV, as a mean over polarisations. No transition at that point up to 3.0 eV higher has a mean Kane energy of 1 eV. But absorption is strong just above that gap, from transitions at other k-points, so this one doesn't describe the edge, which is given no Kane energy.", "Averaged over polarisations, absorption reaches 1 per μm (10⁴ cm⁻¹) at 0.32 eV, which is 0.01 eV above the band gap of 0.31 eV, and 10 per μm at 0.37 eV. At 589 nm (2.10 eV) it is 3.1 per μm.", "The polarisations' onsets lie close together: their spread, from where one reaches 1 per μm to where all do, is 0.06 eV.", "Up to 7 eV, the mean ε₂, smoothed by 0.1 eV, has peaks of 16 at 0.4 eV, 1.5 at 1.1 eV, 0.58 at 3.4 eV and 0.98 at 4.4 eV.", "With the ions held, the mean permittivity is 11.69 in the static limit, for a long-wave index of 3.42 and a birefringence of 2.722. At 589 nm the mean refractive index is 1.70 (1.56 at 54° from c, 1.75 at 53° from b and 1.78 at 18° from a), with a birefringence of 0.220. That photon's energy lies above the direct gap, so the index there is the real part of a complex one, and can change fast with the wavelength. The mean index rises by 0.0903 from 656 to 486 nm, for an Abbe number of 7.7, which doesn't count, since the crystal absorbs at or near those wavelengths.", "Sunlight (AM1.5G) offers 68.9 mA/cm² above the band gap of 0.31 eV, of which a film 500 nm thick on a mirror, with no reflection at its front, absorbs 63.5. With only the radiative loss of a perfect absorber with that gap, the film's efficiency would be 4.8%.", "The shift exceeds the gap that it corrects, so the strength of the absorption near the edge is uncertain. In a magnet one shift for all transitions is crude, and those within an ion's own shell, which colour many such crystals, are missing. With Tl, spin–orbit coupling could lower the edge by anything from almost nothing to about 1.2 eV, and no value from this spectrum is corrected for that. If p, d or f levels of Tl form a band edge, spin–orbit coupling mixes them, which can brighten a weak or forbidden transition, though not one that parity forbids.", "The remaining notes are on the crystal's structure and ground state.", "The crystal's relaxation began in space group R-3 with 12 atoms in the primitive cell, and didn't keep that symmetry.", "The magnetic order is undecided, since the lowest states are too close to rank with confidence."]}, "run_times": {"this_property": ["HSE06 single point with band energies, 3 runs (24 atoms, 18 k-points, bands at 7 k-points, spin-polarised): 42 s to 2.4 min each on 32 vCPUs, summing to 4.6 min.", "PBEsol+U single point, 2 runs (24 atoms, 6 k-points, spin-polarised): 14 to 15 s each on 4 vCPUs (Intel Xeon).", "PBEsol+U search for the lowest filling of the orbitals (24 atoms, 6 k-points, spin-polarised, light settings): 2.2 min on 4 vCPUs (Intel Xeon).", "r²SCAN+U+rVV10 single point with independent-particle optics (24 atoms, 192 k-points, 48-point k-mesh for the optics, 255 bands, k·p interpolation between the k-points, spin-polarised): 5.9 min on 16 vCPUs (Intel Xeon).", "r²SCAN+U+rVV10 single point with independent-particle optics (24 atoms, 192 k-points, 1 k-point for the optics, 61 empty bands, spin-polarised): 5.9 min on 16 vCPUs (Intel Xeon).", "Together these used 5.8 vCPU-hours."]}}